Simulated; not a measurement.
{"formula": "Li2NbO3", "space_group": "Immm", "property": "optical response and colour of a metal", "method": {"name": "r²SCAN", "program": "dft", "known_error": "In our tests on 21 metals, its reflectance near 633 nm missed the measured one by 4 percentage points in the median, but by 19 to 28 in copper, TiN and AuAl₂, and in an earlier test by 38 in VN."}, "notes": ["The spectrum is that of independent particles, without local fields or spin–orbit coupling. The free electrons' damping isn't calculated, but taken as 0.1 eV. The transitions between bands are smeared by 0.1 eV, and their lifetimes, which would smooth peaks and dips, are left out.", "A reflectance is a flat surface's at normal incidence, and the colour is that of its mirror reflection in daylight. They and ε are means over polarisations. The film is free-standing and has that mean ε, and the sunlight is AM1.5G. The sphere is far smaller than the wavelength, and a value for a range is a mean over photon energy. The dip is the lowest clear local minimum from 390 to 750 nm, and its place is only rough.", "Correlation, which makes the electrons of a narrow d band heavier, is left out, so the real plasma energies are probably lower.", "The lowest plasmon is taken as the first energy at which ε₁ rises through zero with an ε₂ under 2, or under 5 if that zero is sharp. The strongest peak of energy loss can lie far higher."], "values": {"unscreened_plasma_energy_of_free_electrons_eV": 3.83, "least_unscreened_plasma_energy_over_polarisations_eV": 1.0, "polarisation_of_plasmon_and_onset": "along a", "lowest_plasmon_eV": 2.59, "interband_onset_eV": null, "width_of_clear_window_above_plasmon_eV": 1.98, "reflectance_percent": {"450 nm": 9, "550 nm": 33, "633 nm": 34, "650 nm": 34}, "permittivity_at_633_nm": {"ε1": 0.82, "ε2": 0.25}, "dip_in_reflectance": {"wavelength_nm": 440, "reflectance_percent": 8}, "interband_ε2": {"0.5 eV": 0.12, "0.75 eV": 0.07, "1 eV": 0.08, "1.25 eV": 0.08, "1.5 eV": 0.07, "2 eV": 0.06, "3 eV": 0.02, "5 eV": 5.1}, "colour_CIELAB": {"L*": 63, "a*": -9, "b*": 39, "C*": 40}, "sunlight_absorbed_by_an_opaque_piece_percent": 57, "daylight_through_a_10_nm_film_percent": 98, "width_of_hyperbolic_range_eV": 1.96, "absorption_of_a_small_sphere_in_water_um2_per_um3": {"400 to 700 nm": 18, "700 to 1350 nm": 13}, "mean_interband_ε2_from_800_to_2500_nm": 0.07}, "structure": {"cell": {"a": 2.883, "b": 4.006, "c": 9.5}, "sites": [["Li", "4i", 0, 0, 0.3106], ["Nb", "2a", 0, 0, 0], ["O", "2d", 0.5, 0, 0.5], ["O", "4j", 0.5, 0, 0.1604]], "relaxed_in": "r²SCAN", "starting_structure": "a calculated one from the Alexandria database"}, "ground_state": {"method": "r²SCAN", "program": "dft", "energy_above_hull_meV_per_atom": 82, "magnetic_order": "none"}, "notes_on_the_results": {"notes": ["The free electrons' plasma energy is 3.83 eV (5.5 along a, 3.6 along b and 1.0 along c). The plasmon is given for light polarised along a, where the crystal conducts best. With the transitions between bands, the lowest plasmon lies at 2.59 eV, where that polarisation's ε₁ rises through zero and ε₂, with the free electrons' part, is 0.23. By axis, the lowest plasmons are: 2.59 eV along a, 1.62 eV along b and 0.52 eV along c.", "Up to 8 eV, the mean ε₂ of the transitions between bands has a local peak of 5.4 at 4.8 eV. For light polarised along a, the ε₂ of the transitions between bands is already over 1 at 0.3 eV, the lowest energy that is looked at, so no onset is given. But it falls under 1 higher up. Counting only energies below 5 eV, it stays there longest from 0.44 eV, and that stretch ends at 4.56 eV. It stays under 1 from the plasmon up to 4.56 eV, which is a clear window of 1.98 eV.", "At 633 nm, by axis, ε is −3.5 + 0.49i along a, 1.7 + 0.21i along b and 4.3 + 0.07i along c. Depending on the polarisation, it reflects 89% along a, 2% along b and 12% along c, a contrast of 87 points.", "Between 0.5 and 5 eV, a small sphere of it in water absorbs with its most prominent peak at 1.96 eV, where its cross-section for each volume is 145 μm² per μm³ and ε is −3.5 + 0.48i for the polarisation that absorbs most. The sphere's plasmon needs ε₁ near −3.5 and a small ε₂.", "From 0.56 eV to 2.52 eV the crystal is hyperbolic: ε₁ is negative for one polarisation and positive for another, and in both larger in size than ε₂. The loss matters least at 1.41 eV, where ε is −11 + 1.2i along a, −1.7 + 0.51i along b and 3.9 + 0.08i along c. Its lower end is set by the positive ε₁, and just beyond it ε is 0.56 + 0.59i along c. Its upper end is set by the negative ε₁, and just beyond it ε is −0.23 + 0.25i along a."]}, "run_times": {"this_property": ["r²SCAN single point with independent-particle optics (6 atoms, 1,125 k-points, 25 empty bands): 6.8 min on 4 vCPUs (AMD EPYC)."]}}